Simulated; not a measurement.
{"formula": "AgGaS2", "space_group": "I-42d", "property": "doping limits", "method": {"name": "r²SCAN supercells of the charged native defects, at one k-point, corrected for their size, and set against HSE06's band edges", "program": "VASP 6.6.1, with our DFT code for the band edges and the permittivity, and pydefect 0.10.1 for the correction", "known_error": "Where two crystals' limits differed by 0.75 eV or more, the one with the lower value had reached the higher measured carrier density in 26 of 26 p-type pairs, mostly against three oxides, and 36 of 47 n-type ones, and in wide gaps the limits can be too hopeful by 0.7 eV or more."}, "notes": ["The limits are from vacancies of Ag, Ga and S; interstitial Ag, Ga and S; the antisites S on Ag, S on Ga, Ag on S, Ga on S, Ga on Ag and Ag on Ga. Net charges are in brackets, with any spin. With its electrons paired, each is taken at its usual charges, or, if it has none, at growing charges of both signs, up to one that is too great for it, and beyond 4 only as far as its ions' full charges lead. Unpaired electrons are tried where one of those states has a level for them. A listed state needn't be the defect's stable one anywhere in the gap, and at a high charge may include carriers that the host traps beside it. The supercell has 48 atoms, and its images lie 10.5 Å apart. There, at one mean-value k-point, away from Γ, VASP relaxed 54 defect structures with PBEsol, and then, with r²SCAN, each defect's best at each charge that it held. A relaxation stops, often at its first step in the second functional, once it is predicted to gain under 4 meV more in the first or 8 meV in the second, and that gain is counted. One that runs out of steps may have up to 50 meV left. The size correction (after Kumagai and Oba) uses a static permittivity of 9.0 to 9.1 by axis.", "A limit is the Fermi level at which the first of these native defects costs nothing, and says nothing of whether a dopant dissolves or is shallow.", "The remaining notes are on the crystal's structure and ground state.", "r²SCAN puts Cu's and Ag's filled d levels too high, so such a compound's gap is typically 0.6 to 1.1 eV too narrow, and can close."], "values": {"host_band_gap_eV": 2.25, "p_type_limit_above_valence_band_eV": -0.17, "n_type_limit_below_conduction_band_eV": 0.61, "growth_for_these_limits": "the best for each doping"}, "structure": {"cell": {"a": 5.756, "c": 10.391}, "sites": [["Ag", "4a", 0, 0, 0], ["Ga", "4b", 0, 0, 0.5], ["S", "8d", 0.2893, 0.25, 0.125]], "relaxed_in": "r²SCAN", "starting_structure": "a measured one from the Crystallography Open Database"}, "ground_state": {"method": "r²SCAN", "program": "our DFT code", "energy_above_hull_meV_per_atom": 0, "magnetic_order": "none"}, "notes_on_the_results": {"notes": ["Aligned by the mean electrostatic potential, HSE06's valence-band top lies 0.49 eV below r²SCAN's, and its conduction-band bottom 0.22 eV above r²SCAN's, whose gap is 1.54 eV with the supercell's settings. The chemical potentials are bounded by the crystal's competing phases, calculated in our DFT code with r²SCAN at 0 K. Any lower form of its own formula is ignored.", "p-type limit: −0.17 eV, counted from the valence-band top into the gap, and so inside the band. Only with the Fermi level there would Ga on Ag (2+) cost nothing. By HSE06's edges that is too near the edge to tell whether p-type doping is hindered. This is in the growth that favours p-type doping most, with chemical potentials, counted from the elements at 0 K, of −0.17 eV for Ag, −2.30 eV for Ga and −0.04 eV for S, in equilibrium with solid AgS₂ (structure by analogy) and solid Ag₂S from the Materials Project. The limit depends on how stable solid AgS₂ really is, for which only a predicted structure was used.", "In that growth, with the Fermi level at the valence-band top, the formation energies, in the order in which the donors would pin it, are 0.35 eV for Ga on Ag (2+), 0.36 eV for interstitial Ag (+), 1.17 eV for the S vacancy (2+), 1.98 eV for interstitial Ga (3+), 2.08 eV for Ag on S (3+), 2.18 eV for S on Ga (2+, spin 1/2), 2.32 eV for Ag on S (2+, spin 1/2), 3.67 eV for Ga on S (3+), 2.52 eV for interstitial Ga (2+, spin 1/2), 1.47 eV for S on Ag (+), 1.70 eV for Ga on Ag (+, spin 1/2), 1.89 eV for S on Ga (+), 1.91 eV for Ag on S (+), 3.92 eV for Ga on S (2+, spin 1/2), 2.80 eV for the S vacancy (+, spin 1/2), 2.96 eV for interstitial Ga (+) and 4.07 eV for Ga on S (+). Where a defect costs more at a greater charge, by these energies it never takes that charge with the Fermi level in the gap. Ga on Ag (2+) has 4 S at 2.35 Å, where Ag had 4 S at 2.56 Å.", "n-type limit: 0.61 eV, counted from the conduction-band bottom into the gap. With the Fermi level there, the Ag vacancy (−) costs nothing. This is in the growth that favours n-type doping most, with chemical potentials, counted from the elements at 0 K, of 0.00 eV for Ag, −1.79 eV for Ga and −0.37 eV for S, in equilibrium with elemental Ag and solid Ag₂S from the Materials Project.", "In that growth, with the Fermi level at the conduction-band bottom, the formation energies, in the order in which the acceptors would pin it, are −0.61 eV for the Ag vacancy (−), −0.70 eV for Ag on Ga (2−), −0.16 eV for the Ga vacancy (3−), 0.14 eV for Ag on Ga (−, spin 1/2), 0.44 eV for the Ga vacancy (2−, spin 1/2), 1.61 eV for the S vacancy (2−), 2.15 eV for interstitial S (2−), 1.67 eV for the S vacancy (−, spin 1/2), 3.51 eV for Ag on S (2−, spin 1/2), 6.16 eV for Ga on S (3−), 4.58 eV for Ga on S (2−, spin 1/2), 2.46 eV for interstitial S (−, spin 1/2), 2.62 eV for Ag on S (−) and 4.09 eV for Ga on S (−). Where a defect costs more at a greater charge, by these energies it never takes that charge with the Fermi level in the gap. Around the Ag vacancy (−), its 4 nearest S (at first 2.56 Å away) move about 0.1 Å inwards.", "S on Ag (3+), S on Ag (2+), S on Ga (3+), Ga on S (5+) and Ga on S (4+) are left out, since each doesn't hold that charge here, and takes electrons from the valence band or from distant atoms. Ag on S (3−) is left out, since it doesn't hold that charge here, and gives electrons to the conduction band or to distant atoms. Whether a defect holds a charge was tested only in PBEsol or r²SCAN, so a state that is left out might be held with the Fermi level between r²SCAN's band edge and HSE06's. The p-type limit lies beyond r²SCAN's own band edge, so such a state could pin the Fermi level sooner. A hole or an electron in a wide orbital that is made of a band's own states is taken to move with that band's edge from r²SCAN to HSE06. The formation energies above include that change, which is 0.49 eV for S on Ga (2+, spin 1/2), 0.22 eV for Ag on S (2−, spin 1/2) and 0.44 eV for Ga on S (3−)."]}, "run_times": {"this_property": ["Our DFT code, r²SCAN single point (8 atoms, 75 k-points): 6 s on 4 vCPUs (AMD EPYC).", "Our DFT code, HSE06 single point with band energies (8 atoms, 75 k-points, bands at 1 k-point): 32 s on 16 vCPUs (AMD EPYC).", "Our DFT code, r²SCAN single point with band energies (8 atoms, 5×5×5 k-mesh, bands at 4 k-points): 8 s on 4 vCPUs (AMD EPYC).", "Our DFT code, r²SCAN DFPT Γ-point phonons, permittivity and Born charges with their ground state (8 atoms, 5×5×5 k-mesh, further k-points of its own for the field's response): 34 s on 16 vCPUs (AMD EPYC).", "pydefect, finite-size charge corrections, 86 runs: 2 to 4 s each on 4 vCPUs, summing to 3.1 min.", "Its runs, timed or not, include those on the perfect crystal, and any on an element, but not those behind its hull of competing phases."]}}